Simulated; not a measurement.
{"formula": "EuMg3SiN4", "space_group": "I4_1/a", "property": "effective masses", "method": {"name": "r²SCAN without spin–orbit coupling or phonons, as the bare bands' conductivity masses, averaged over each edge's carriers at 300 K", "program": "The DFT code and BoltzTraP2 26.3.1", "known_error": "We have no test on magnets or on bands as narrow as its holes', whose masses depend strongly on the functional, and whose real carriers often hop as small polarons."}, "notes": ["A carrier's mass is the harmonic mean over directions.", "The distance to the next band is the least at one k-point, among the states within 0.1 eV of the edge.", "A density-of-states mass is that of one band with both spins which would hold as many carriers.", "Spin–orbit coupling on its heavy atoms can change the masses markedly.", "The moments are held in their order, which a real crystal may have lost at 300 K. Another order, even of nearly the same energy, can halve or double a heavy mass.", "Values are capped at 50 mₑ. A heavier mass is only rough, and the interpolation's noise can make it far too light.", "r²SCAN puts europium's filled 4f states too high, so the holes here may be theirs where a real crystal's aren't.", "Coordinates of k are in the reciprocal axes of the conventional cell.", "The remaining notes are on the crystal's structure and ground state.", "r²SCAN can make the volume of a compound of divalent Eu 5% too small.", "r²SCAN puts europium's filled 4f states too high, so the real gap may be much wider than r²SCAN's.", "r²SCAN can choose the wrong magnetic order, or give one to a crystal that really has none."], "caution": "Some of these results are doubtful; see the notes after them.", "structure": {"origin_choice": 2, "cell": {"a": 11.492, "c": 13.536}, "sites": [["Eu", "16f", 0.2291, 0.0126, 0.4116], ["Mg", "16f", -0.003, 0.1146, 0.3209], ["Mg", "16f", 0.0185, 0.089, 0.0603], ["Mg", "16f", 0.0277, 0.0949, 0.5616], ["Si", "16f", 0.0382, 0.0711, 0.8045], ["N", "16f", 0.0399, 0.4006, 0.9151], ["N", "16f", 0.053, 0.4257, 0.6994], ["N", "16f", 0.0828, 0.4238, 0.1853], ["N", "16f", 0.0954, 0.4163, 0.4511]], "relaxed_in": "r²SCAN", "starting_structure": "a measured one from the Crystallography Open Database"}, "values": {"electron_mass_mₑ": 0.68, "electron_masses_by_direction_mₑ": {"in the ab plane": 0.98, "along c": 0.43}, "electron_density_of_states_mass_mₑ": 0.46, "effective_density_of_conduction_states_at_300_K_per_cm3": 7.8e+18, "conduction_bottom_at": "Γ", "distance_to_the_next_conduction_band_of_its_spin_eV": 0.0, "distance_to_the_conduction_bottom_of_the_other_spin_eV": 0.24, "hole_mass_mₑ": "over 50", "hole_masses_by_direction_mₑ": {"in the ab plane": "over 50", "along c": "over 50"}, "hole_density_of_states_mass_mₑ": 19, "effective_density_of_valence_states_at_300_K_per_cm3": 2.1e+21, "valence_top_at": "zone-boundary point k = (0, 0, 1)", "distance_to_the_next_valence_band_of_its_spin_eV": 0.0, "distance_to_the_valence_top_of_the_other_spin_eV": 2.61}, "ground_state": {"method": "r²SCAN", "program": "dft", "energy_above_hull_meV_per_atom": 0, "magnetic_order": "ferromagnetic"}, "notes_on_the_results": {"notes": ["Holes, whose edge lies at the zone-boundary point k = (0, 0, 1): 52 mₑ in the ab plane and 50 along c, with a harmonic mean of 52. Their density-of-states mass, that of one band with both spins which would hold as many carriers as all their valleys do, is 19.0 mₑ. Two bands of one spin meet at the edge, to within 5 meV. The other spin's edge lies about 2.61 eV lower.", "The gap of these bands, 0.49 eV, is well under HSE06's, 2.13, so their edges may be other states than the real ones, or have other shapes."]}, "run_times": {"this_property": ["r²SCAN single point with band energies, 10 runs (72 atoms, 4×4×4 k-mesh, spin-polarised): from 79 s (bands at 14 k-points) to 12 min (bands at 160 k-points) on 16 vCPUs (Intel Xeon), summing to 61 min.", "BoltzTraP2, band interpolation and Boltzmann transport (72 atoms, 60 bands, 374 irreducible k-points): 14 s on 4 vCPUs (Intel Xeon).", "Together these used 16 vCPU-hours."]}}